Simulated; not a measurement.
{"formula": "Rh2S3", "space_group": "R-3c", "property": "elastic stiffness", "method": {"name": "r²SCAN, from the stresses under strains of about 1% with the atoms relaxed, at 0 K", "program": "dft", "known_error": "In our tests of r²SCAN on semiconductors and insulators without moments, the bulk modulus was typically 6% from the measured one (167 crystals), and the shear modulus 4%, mostly too high (57)."}, "notes": ["The constants are the independent ones, in Voigt's notation, with x along a and y in the plane of a and b.", "The first three moduli are a polycrystal's, as Hill's means of Reuss's and Voigt's bounds, and they give the sound speeds and the Debye temperature. The hydrostatic bulk modulus is a single crystal's, in the limit of zero pressure. The minimum conductivity is Cahill's estimate of what vibrations alone would carry in the same solid fully disordered, at high temperature, and isn't the crystal's.", "An elastically stable crystal can still have unstable vibrations."], "values": {"bulk_modulus_GPa": 154, "shear_modulus_GPa": 80.3, "young_modulus_GPa": 205, "poisson_ratio": 0.28, "elastically_stable": true, "elastic_constants_GPa": {"C11": 259, "C12": 107, "C13": 116, "C33": 198, "C44": 112, "C14": -17.1}, "density_g_per_cm3": 6.14, "hydrostatic_bulk_modulus_GPa": 153, "bulk_modulus_bounds_GPa": [153, 155], "shear_modulus_bounds_GPa": [75.6, 85.1], "universal_anisotropy_index": 0.64, "bulk_over_shear_modulus": 1.91, "young_moduli_along_x_y_z_GPa": [179, 179, 125], "linear_compressibilities_along_x_y_z_per_TPa": [1.8, 1.8, 2.95], "longitudinal_sound_speed_km_per_s": 6.52, "transverse_sound_speed_km_per_s": 3.62, "mean_sound_speed_km_per_s": 4.03, "debye_temperature_K": 473, "minimum_lattice_thermal_conductivity_W_per_m_K": 1.2}, "measured": ["Measured on Rh2S3 (orthorhombic, Pbcn): density 6.4 g/cm³.", "Measured on Rh2S3 (Pbcn): density 6.4 g/cm³ (298 K)."], "structure": {"cell": {"a": 5.98, "c": 15.823}, "sites": [["Rh", "12c", 0, 0, 0.1502], ["S", "18e", 0.3003, 0, 0.25]], "relaxed_in": "r²SCAN", "starting_structure": "a calculated one from the Materials Project"}, "ground_state": {"method": "r²SCAN", "program": "dft", "energy_above_hull_meV_per_atom": 0, "magnetic_order": "none"}, "notes_on_the_results": {"notes": ["The remaining notes are on the crystal's structure and ground state.", "At its size, the gap in r²SCAN is typically 20 to 40% too narrow, by our tests, and can be under half the real one."]}, "run_times": {"this_property": ["r²SCAN relaxation in a fixed cell for the elastic constants, 4 runs (10 atoms, 7×7×7 k-mesh, 4 steps): 13 to 18 s each on 16 vCPUs (AMD EPYC), summing to 61 s."]}}